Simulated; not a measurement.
{"formula": "Ba5Ga5As", "space_group": "P-6m2", "property": "orbital make-up of the electronic states", "method": {"name": "r²SCAN, with Löwdin's projections of the states", "program": "our DFT code", "known_error": "In our tests on 61 crystals, our DFT code and VASP agreed within 0.05 eV on a centre and 1 point on a share nine times in ten, but another choice of orbitals often changes a share by 10 to 60% of itself, and typically moves a centre by 0.1 eV, or by 0.3 for an early metal's d and 0.7 for a metal's p."}, "notes": ["Our DFT code projects the states on free atoms' orbitals, made orthogonal by Löwdin's method, and our own script averages over energy, so counts and shares are approximate.", "A shell's centre is the mean energy of the middle 80% of its filled states, over all its element's atoms, and its marks are the means around their 10% and 90% points. Its count includes its share of the bonds, so a formally empty shell has one too.", "Energies are from the Fermi level, and states are counted down to −17 eV. A shell may have gaps between its marks, so its centre is a mean and needn't be a level. Weight in a distant band can pull a mark far out, and the centre too.", "Densities of states are of both spins, and are converged to about 5%, except beside narrow peaks and in dips. Those at the Fermi level are averaged over about 0.1 eV, so beside a steep edge they take in its tail.", "The rest of the states lies in shells that aren't named, such as most elements' outer s, or in no orbital, as between the atoms. Most metals' empty p shells aren't projected on, so their neighbours' counts and shares take in part of that weight.", "The empty d shell of Ba is projected on for the shares, and not for the counts.", "The d shell of Ba is wide enough to take in part of the neighbours' states, so its weight at the Fermi level can be too high.", "These states are calculated without spin–orbit coupling, which would split Ba 5p."], "structure": {"cell": {"a": 5.915, "c": 10.775}, "sites": [["Ba", "1a", 0, 0, 0], ["Ba", "2h", "1/3", "2/3", 0.3202], ["Ba", "2i", "2/3", "1/3", 0.2144], ["Ga", "2g", 0, 0, 0.3223], ["Ga", "3k", 0.8197, 0.1803, 0.5], ["As", "1c", "1/3", "2/3", 0]], "relaxed_in": "r²SCAN", "starting_structure": "a calculated one, made by putting other elements into a structure from the Materials Project or the Crystallography Open Database and relaxing it with the learned potential PET-OMat"}, "values": {"filled_shells": {"Ba 5p": {"electrons_per_atom": 5.9, "centre_eV": -14.52, "lower_mark_eV": -15.3, "upper_mark_eV": -13.9}, "Ga 4s": {"electrons_per_atom": 1.2, "centre_eV": -6.13, "lower_mark_eV": -9.1, "upper_mark_eV": -3.1}, "Ga 4p": {"electrons_per_atom": 2.6, "centre_eV": null, "lower_mark_eV": null, "upper_mark_eV": -0.7}, "As 4s": {"electrons_per_atom": 1.8, "centre_eV": -10.18, "lower_mark_eV": -10.5, "upper_mark_eV": -10.1}, "As 4p": {"electrons_per_atom": 4.8, "centre_eV": -2.23, "lower_mark_eV": -2.7, "upper_mark_eV": -1.7}}, "states_at_the_fermi_level_per_eV_per_atom": 0.24, "mean_states_per_eV_per_atom_in_ranges_from_the_fermi_level": {"−1.5 to 0 eV": 0.41, "−0.3 to 0 eV": 0.21, "0 to 0.3 eV": 0.39, "0 to 1.5 eV": 0.67}, "shares_at_the_fermi_level_percent": {"Ba 5d": 61, "Ga 4p": 28, "Ga 4s": 4, "As 4p": 1, "the rest": 7}, "states_at_the_fermi_level_per_eV_per_atom_of_its_element": {"Ba 5d": 0.32, "Ga 4s": 0.02, "Ga 4p": 0.15, "As 4s": 0.007, "As 4p": 0.026}}, "ground_state": {"method": "r²SCAN", "program": "our DFT code", "energy_above_hull_meV_per_atom": 42, "magnetic_order": "none"}, "notes_on_the_results": {"notes": ["Part of Ga 4p lies far down, among the s bands, which pull its lower mark down to −8.6 eV, and can pull its centre too, which comes out at −2.59 eV, so neither is given as a value.", "Within 1.5 eV of the Fermi level the density of states, per eV and atom and averaged over about 0.1 eV, is highest (1.04) at +1.05 eV. It stays above half of that from +0.23 to +1.38 eV. Within 1.5 eV of the Fermi level it is lowest (0.13) at −0.40 eV."]}, "run_times": {"this_property": ["Our DFT code, r²SCAN single point with density of states, 2 runs (11 atoms, 196 k-points, 1,014-point k-mesh for the density of states): 35 to 42 s each on 16 vCPUs (AMD EPYC).", "Of these, the runs added for the analysis of the shells (methods run: r²SCAN) used 9.3 vCPU-minutes.", "Of these, the runs added for the analysis of the Fermi level (methods run: r²SCAN) used 11 vCPU-minutes.", "A calculation may also rest on runs that weren't added for it."]}}